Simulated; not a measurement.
{"formula": "CaIn2Bi2", "space_group": "Cmcm", "property": "relaxed structure and formation energy", "method": {"name": "r²SCAN+rVV10", "program": "dft"}, "notes": ["The hull is built from a list of measured and predicted phases of these elements, in the same method. Most of those were relaxed by a learned potential and then loosely by DFT, which in a few left the potential's cell as it was.", "Without spin–orbit coupling, which lowers free atoms of Tl, Pb, Bi and Po, the cohesive energy is too high.", "The states at the Fermi level are averaged over about 0.1 eV.", "A label such as In1 counts that element's sites, in the structure's order.", "The formation energy is relative to fcc Ca, fcc In and rhombohedral Bi."], "structure": {"cell": {"a": 4.599, "b": 27.797, "c": 4.527}, "sites": [["Ca", "4c", 0, 0.1567, 0.25], ["In", "4c", 0, 0.5477, 0.25], ["In", "4c", 0, 0.955, 0.25], ["Bi", "4c", 0, 0.3682, 0.25], ["Bi", "4c", 0, 0.7479, 0.25]], "relaxed_in": "r²SCAN+rVV10", "before_relaxation": {"source": "a calculated one from the Alexandria database", "space_group": "Cmcm", "cell": {"a": 4.698, "b": 27.42, "c": 4.621}, "sites": [["Ca", "4c", 0, 0.1537, 0.25], ["In", "4c", 0, 0.5477, 0.25], ["In", "4c", 0, 0.9536, 0.25], ["Bi", "4c", 0, 0.3632, 0.25], ["Bi", "4c", 0, 0.7492, 0.25]]}}, "values": {"formation_energy_eV_per_atom": -0.342, "energy_above_hull_meV_per_atom": 77, "cohesive_energy_eV_per_atom": 2.86, "band_gap_eV": 0.0, "states_at_fermi_level_per_eV_per_atom": 0.42, "unenhanced_sommerfeld_coefficient_mJ_per_K2_per_mol_of_atoms": 0.99, "density_g_per_cm3": 7.89, "volume_Å3_per_atom": 28.94, "magnetic_order": "none", "formation_energy_with_spin_orbit_eV_per_atom": -0.352, "band_gap_with_spin_orbit_eV": 0.0, "states_at_fermi_level_with_spin_orbit_per_eV_per_atom": 0.44, "dimensions_of_bonding": 3, "is_polar": false, "nearest_neighbours_Å": {"Bi–Bi": 3.23, "In–In": 3.23, "In–Bi": 3.25, "Ca–Bi": 3.3}, "neighbours": {"Ca": "8 Bi (4 at 3.30, 2 at 3.42 and 2 at 3.49 Å) and 4 In (2 at 3.80 and 2 at 3.84 Å) [distorted cuboctahedron]", "In1": "8 In (4 at 3.23, 2 at 3.45 and 2 at 3.49 Å), 2 Bi at 3.25 Å and 2 Ca at 3.80 Å [cuboctahedron]", "In2": "8 In (4 at 3.23, 2 at 3.37 and 2 at 3.45 Å), 2 Bi at 3.33 Å and 2 Ca at 3.84 Å [cuboctahedron]", "Bi1": "4 In (2 at 3.25 and 2 at 3.33 Å) and 4 Ca at 3.30 Å", "Bi2": "4 Bi at 3.23 Å and 4 Ca (2 at 3.42 and 2 at 3.49 Å)"}, "lowest_mixture_of_other_formulas": [{"formula": "Ca5In2Bi6", "space_group": "Pbam", "share_of_atoms": 0.52, "formation_energy_eV_per_atom": -0.781, "structure_is_by_analogy": true}, {"formula": "InBi", "space_group": "F-43m", "share_of_atoms": 0.32, "formation_energy_eV_per_atom": -0.04, "structure_is_from": "the Materials Project"}, {"formula": "In", "share_of_atoms": 0.16}], "energy_above_that_mixture_meV_per_atom": 77}, "notes_on_the_results": {"notes": ["DFT reaches this structure both by itself and after a learned potential has taken the relaxation's first steps. No distortion of lower symmetry was looked for, except any that an order of spins or orbitals brings, so the crystal may be unstable against one.", "The values with spin–orbit coupling rest on a further run, with no atom moved. All the others leave it out. The coupling's change in the states at the Fermi level is only rough, above all near a band's edge, since its tetrahedra aren't corrected for the bands' curvature.", "Another structure of this formula, one built by analogy with a form of CaIn₂P₂, in space group P6_3/mmc, lies 74 meV per atom below the crystal. That structure has a formation energy of −0.416 eV per atom and 33.8 Å³ per atom, and is listed with 10 atoms in its primitive cell. On its own mesh of k-points, that structure's gap is zero in r²SCAN+rVV10.", "The InBi in the mixture lies 13 meV per atom below a measured form, which is in space group P4/nmm (COD 9008957).", "No lower state came from starting with parallel or opposed spins."], "on_the_method": {"known_error": "On compounds with a large volume per atom in our tests, it missed measured formation enthalpies by 0.06 eV per atom and volumes by 1.7% on average. Its competing phases and elements may have used any of our builds. Put on one zero, their energies agreed within 0.13 meV per atom in nine of ten, but about one magnetic run in fifty ended in another state."}}, "run_times": {"relaxation_and_ground_state": ["The learned potential PET-MAD, first guess at the structure, which DFT may not use (10 atoms): 13 s on 4 vCPUs (Intel Xeon).", "r²SCAN+rVV10 single point, 4 runs (10 atoms): from 10 s (120 k-points, light settings) to 16 s (30 k-points, spin-polarised) on 4 vCPUs, summing to 56 s.", "r²SCAN+rVV10 single point, 7 runs (spin-polarised, light settings): from 5 s (10 atoms, 120 k-points) to 16 s (20 atoms, 60 k-points) on 16 vCPUs, summing to 60 s.", "r²SCAN+rVV10 relaxation, 5 runs (10 atoms): from 5 s (60 k-points, 5 steps) to 20 s (140 k-points, 8 steps) on 16 vCPUs, summing to 67 s.", "r²SCAN+rVV10 single point with band energies (10 atoms, 144 k-points, bands at 166 k-points): 42 s on 16 vCPUs (Intel Xeon).", "r²SCAN+rVV10 single point with density of states (10 atoms, 100 k-points, 800-point k-mesh for the density of states): 11 s on 16 vCPUs (AMD EPYC).", "r²SCAN+rVV10+SOC single point with density of states (10 atoms, 100 k-points, 800-point k-mesh for the density of states): 80 s on 16 vCPUs (Intel Xeon).", "Together these used 74 vCPU-minutes."]}}